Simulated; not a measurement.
{"material": "amorphous Ta₀.₇Zr₀.₃O₂.₃₅ on GaN", "family": "amorphous insulators on GaN and silicon carbide", "design": {"channel": "GaN", "host": "Ta", "guest": "Zr", "share": 0.3, "nitrogen": 0}, "what": "one periodic stack of amorphous Ta₀.₇Zr₀.₃O₂.₃₅ and GaN(0001), with two interfaces", "formula": "Ga120Ta22Zr9H18N120O82", "method": "Quenched from the melt with the learned potential PET-MAD, and partly relaxed in r²SCAN with the channel's inner planes held. The barriers use this stack's line-up, HSE06 edges for the channel, and dielectric-dependent PBE0 edges for the vibrating glass. The channel is two mirrored halves, whose backs are capped with hydrogen and face each other across a gap.", "check_against_measurements": {"summary": "Barriers for holes were compared with 18 photoemission values from three groups, mostly of simple oxides on GaN. A change of insulator within one group's values was 0.63 eV off, against 1.03 eV for predicting no change, but among the metal oxides alone it was hardly better than predicting no change. Barriers for electrons failed the same check (1.6 eV off, no better than no change), and oxynitrides, the interface's own dipole and the other properties are unchecked.", "properties": {"barrier for holes": {"bar": "missed, with an error in a change of 0.63 eV, where 0.5 was allowed and predicting no change gives 1.03", "least_change_taken_as_resolved": "0.65 eV"}}, "failed": {"barrier for electrons": "an error in a change of 1.63 eV, against a bar of 0.50 and 1.60 for predicting no change"}}, "known_limit": "Against 12 measured cases on GaN and SiC, ten of this method's conduction edges were within about 0.8 eV, as often high as low. MgO's was about 3 eV too low, and that of an oxide of Al and Ti 1.5 eV too high. So a change in the barrier for electrons between insulators was no better than predicting none.", "caveats": ["By our own rule, a cell is partly crystallised if its cations' strongest Bragg peak is over half a perfect crystal's. Glassy ones have 0.15 to 0.4 of it, and some lie between.", "The hybrid's gaps of these glasses can miss those of real films by about 2 eV either way. Silica's is 9.9 eV against a measured 8.9 (Afanas'ev and Stesmans, 2000), and MgO's barriers on GaN are 2.3 eV for holes and 0.1 for electrons, against a measured 1.2 and 2.8 (Supardan and colleagues, 2019)."], "against_photoemission": "This very pair wasn't compared. In the check's Ta₂O₅ on GaN, the insulator's conduction edge over the channel's valence edge is 0.78 eV above one group's measured value, and the barrier for holes is 0.44 eV above one group's measured value. This design may miss by another amount.", "quench_ps": 13.8, "partly_crystallised": false, "strongest_bragg_peak_of_the_cations": 0.324, "barriers_ev": {"electrons": 1.139, "holes": 1.247}, "r2scan_gap_at_one_k_point_ev": 2.182, "largest_force_left_ev_angstrom": 0.049, "structure_from_learned_potential": {"lattice_angstrom": [[9.567, 5.524, 0.0], [-9.567, 5.524, 0.0], [0.0, 0.0, 47.475]], "sites_fractional": [["Ga", 0.9999, 0.5012, 0.5931], ["Ga", 0.1682, 0.8395, 0.591], ["Ga", 0.9963, 0.0026, 0.592], ["Ga", 0.1656, 0.3411, 0.5898], ["Ga", 0.3417, 0.6738, 0.5934], ["Ga", 0.3281, 0.168, 0.5905], ["Ga", 0.4994, 0.5015, 0.5901], ["Ga", 0.668, 0.8362, 0.5923], ["Ga", 0.4996, 0.0053, 0.587], ["Ga", 0.6656, 0.3358, 0.591], ["Ga", 0.8352, 0.6709, 0.5925], ["Ga", 0.834, 0.1691, 0.5885], ["N", 0.17, 0.6693, 0.5799], ["N", 0.3297, 0.0036, 0.5758], ["N", 0.1606, 0.1705, 0.5774], ["N", 0.3351, 0.5067, 0.5773], ["N", 0.504, 0.8377, 0.5773], ["N", 0.4975, 0.3337, 0.5777], ["N", 0.6688, 0.6692, 0.578], ["N", 0.8312, 0.9998, 0.5772], ["N", 0.6683, 0.1722, 0.5766], ["N", 0.8349, 0.5045, 0.5787], ["N", 0.0004, 0.8372, 0.578], ["N", 0.998, 0.3392, 0.5761], ["Ga", 0.1673, 0.6664, 0.5375], ["Ga", 0.3318, 0.0003, 0.5355], ["Ga", 0.1652, 0.1668, 0.5365], ["Ga", 0.3335, 0.5013, 0.5364], ["Ga", 0.5006, 0.8327, 0.5363], ["Ga", 0.4995, 0.3331, 0.5365], ["Ga", 0.6676, 0.6673, 0.5368], ["Ga", 0.833, 0.9992, 0.5363], ["Ga", 0.6674, 0.1681, 0.5357], ["Ga", 0.8342, 0.501, 0.5371], ["Ga", 1.0, 0.8339, 0.5368], ["Ga", 0.0001, 0.3349, 0.5359], ["N", 0.0, 0.5, 0.5228], ["N", 0.1667, 0.8333, 0.5228], ["N", 0.0, 0.0, 0.5228], ["N", 0.1667, 0.3333, 0.5228], ["N", 0.3333, 0.6667, 0.5228], ["N", 0.3333, 0.1667, 0.5228], ["N", 0.5, 0.5, 0.5228], ["N", 0.6667, 0.8333, 0.5228], ["N", 0.5, 0.0, 0.5228], ["N", 0.6667, 0.3333, 0.5228], ["N", 0.8333, 0.6667, 0.5228], ["N", 0.8333, 0.1667, 0.5228], ["Ga", 0.0, 0.5, 0.4816], ["Ga", 0.1667, 0.8333, 0.4816], ["Ga", 0.0, 0.0, 0.4816], ["Ga", 0.1667, 0.3333, 0.4816], ["Ga", 0.3333, 0.6667, 0.4816], ["Ga", 0.3333, 0.1667, 0.4816], ["Ga", 0.5, 0.5, 0.4816], ["Ga", 0.6667, 0.8333, 0.4816], ["Ga", 0.5, 0.0, 0.4816], ["Ga", 0.6667, 0.3333, 0.4816], ["Ga", 0.8333, 0.6667, 0.4816], ["Ga", 0.8333, 0.1667, 0.4816], ["N", 0.1667, 0.6667, 0.4681], ["N", 0.3333, 1.0, 0.4681], ["N", 0.1667, 0.1667, 0.4681], ["N", 0.3333, 0.5, 0.4681], ["N", 0.5, 0.8333, 0.4681], ["N", 0.5, 0.3333, 0.4681], ["N", 0.6667, 0.6667, 0.4681], ["N", 0.8333, 1.0, 0.4681], ["N", 0.6667, 0.1667, 0.4681], ["N", 0.8333, 0.5, 0.4681], ["N", 0.0, 0.8333, 0.4681], ["N", 1.0, 0.3333, 0.4681], ["Ga", 0.1667, 0.6667, 0.4269], ["Ga", 0.3333, 1.0, 0.4269], ["Ga", 0.1667, 0.1667, 0.4269], ["Ga", 0.3333, 0.5, 0.4269], ["Ga", 0.5, 0.8333, 0.4269], ["Ga", 0.5, 0.3333, 0.4269], ["Ga", 0.6667, 0.6667, 0.4269], ["Ga", 0.8333, 1.0, 0.4269], ["Ga", 0.6667, 0.1667, 0.4269], ["Ga", 0.8333, 0.5, 0.4269], ["Ga", 0.0, 0.8333, 0.4269], ["Ga", 1.0, 0.3333, 0.4269], ["N", 0.0, 0.5, 0.4134], ["N", 0.1667, 0.8333, 0.4134], ["N", 0.0, 0.0, 0.4134], ["N", 0.1667, 0.3333, 0.4134], ["N", 0.3333, 0.6667, 0.4134], ["N", 0.3333, 0.1667, 0.4134], ["N", 0.5, 0.5, 0.4134], ["N", 0.6667, 0.8333, 0.4134], ["N", 0.5, 0.0, 0.4134], ["N", 0.6667, 0.3333, 0.4134], ["N", 0.8333, 0.6667, 0.4134], ["N", 0.8333, 0.1667, 0.4134], ["Ga", 0.0, 0.5, 0.3722], ["Ga", 0.1667, 0.8333, 0.3722], ["Ga", 0.0, 0.0, 0.3722], ["Ga", 0.1667, 0.3333, 0.3722], ["Ga", 0.3333, 0.6667, 0.3722], ["Ga", 0.3333, 0.1667, 0.3722], ["Ga", 0.5, 0.5, 0.3722], ["Ga", 0.6667, 0.8333, 0.3722], ["Ga", 0.5, 0.0, 0.3722], ["Ga", 0.6667, 0.3333, 0.3722], ["Ga", 0.8333, 0.6667, 0.3722], ["Ga", 0.8333, 0.1667, 0.3722], ["N", 0.1667, 0.6667, 0.3587], ["N", 0.3333, 1.0, 0.3587], ["N", 0.1667, 0.1667, 0.3587], ["N", 0.3333, 0.5, 0.3587], ["N", 0.5, 0.8333, 0.3587], ["N", 0.5, 0.3333, 0.3587], ["N", 0.6667, 0.6667, 0.3587], ["N", 0.8333, 1.0, 0.3587], ["N", 0.6667, 0.1667, 0.3587], ["N", 0.8333, 0.5, 0.3587], ["N", 0.0, 0.8333, 0.3587], ["N", 1.0, 0.3333, 0.3587], ["H", 0.3333, 1.0, 0.3372], ["H", 0.1667, 0.1667, 0.3372], ["H", 0.3333, 0.5, 0.3372], ["H", 0.5, 0.8333, 0.3372], ["H", 0.6667, 0.6667, 0.3372], ["H", 0.6667, 0.1667, 0.3372], ["H", 0.8333, 0.5, 0.3372], ["H", 0.0, 0.8333, 0.3372], ["H", 1.0, 0.3333, 0.3372], ["Ga", 0.9996, 0.4985, 0.9977], ["Ga", 0.1646, 0.8341, 0.0004], ["Ga", 0.0014, 0.0044, 0.0014], ["Ga", 0.168, 0.3342, 0.0015], ["Ga", 0.3311, 0.667, 0.0025], ["Ga", 0.3329, 0.1677, 0.0009], ["Ga", 0.504, 0.5046, 0.0016], ["Ga", 0.6632, 0.8343, 0.0009], ["Ga", 0.4996, 0.0001, 0.0012], ["Ga", 0.6662, 0.3336, 0.0007], ["Ga", 0.836, 0.6752, 0.9997], ["Ga", 0.8282, 0.1595, 0.9968], ["N", 0.161, 0.6642, 0.0133], ["N", 0.3336, 0.0017, 0.0134], ["N", 0.1693, 0.1701, 0.0149], ["N", 0.3354, 0.5021, 0.0145], ["N", 0.498, 0.8345, 0.015], ["N", 0.5011, 0.3357, 0.0139], ["N", 0.6671, 0.6694, 0.0141], ["N", 0.8305, 0.9996, 0.0134], ["N", 0.6684, 0.1672, 0.0135], ["N", 0.8349, 0.5037, 0.0115], ["N", 0.0001, 0.8366, 0.0148], ["N", 0.9959, 0.3294, 0.0115], ["Ga", 0.165, 0.6661, 0.0545], ["Ga", 0.3334, 0.0002, 0.0547], ["Ga", 0.1671, 0.1669, 0.0553], ["Ga", 0.3339, 0.5002, 0.0553], ["Ga", 0.5002, 0.8338, 0.0554], ["Ga", 0.5002, 0.3335, 0.0549], ["Ga", 0.6671, 0.6673, 0.0549], ["Ga", 0.8329, 0.0005, 0.0544], ["Ga", 0.6677, 0.1665, 0.0544], ["Ga", 0.8341, 0.501, 0.0538], ["Ga", 0.9999, 0.8337, 0.055], ["Ga", 0.9985, 0.3323, 0.0537], ["N", 0.0, 0.5, 0.0682], ["N", 0.1667, 0.8333, 0.0682], ["N", 0.0, 0.0, 0.0682], ["N", 0.1667, 0.3333, 0.0682], ["N", 0.3333, 0.6667, 0.0682], ["N", 0.3333, 0.1667, 0.0682], ["N", 0.5, 0.5, 0.0682], ["N", 0.6667, 0.8333, 0.0682], ["N", 0.5, 0.0, 0.0682], ["N", 0.6667, 0.3333, 0.0682], ["N", 0.8333, 0.6667, 0.0682], ["N", 0.8333, 0.1667, 0.0682], ["Ga", 0.0, 0.5, 0.1094], ["Ga", 0.1667, 0.8333, 0.1094], ["Ga", 0.0, 0.0, 0.1094], ["Ga", 0.1667, 0.3333, 0.1094], ["Ga", 0.3333, 0.6667, 0.1094], ["Ga", 0.3333, 0.1667, 0.1094], ["Ga", 0.5, 0.5, 0.1094], ["Ga", 0.6667, 0.8333, 0.1094], ["Ga", 0.5, 0.0, 0.1094], ["Ga", 0.6667, 0.3333, 0.1094], ["Ga", 0.8333, 0.6667, 0.1094], ["Ga", 0.8333, 0.1667, 0.1094], ["N", 0.1667, 0.6667, 0.1229], ["N", 0.3333, 1.0, 0.1229], ["N", 0.1667, 0.1667, 0.1229], ["N", 0.3333, 0.5, 0.1229], ["N", 0.5, 0.8333, 0.1229], ["N", 0.5, 0.3333, 0.1229], ["N", 0.6667, 0.6667, 0.1229], ["N", 0.8333, 1.0, 0.1229], ["N", 0.6667, 0.1667, 0.1229], ["N", 0.8333, 0.5, 0.1229], ["N", 0.0, 0.8333, 0.1229], ["N", 1.0, 0.3333, 0.1229], ["Ga", 0.1667, 0.6667, 0.1641], ["Ga", 0.3333, 1.0, 0.1641], ["Ga", 0.1667, 0.1667, 0.1641], ["Ga", 0.3333, 0.5, 0.1641], ["Ga", 0.5, 0.8333, 0.1641], ["Ga", 0.5, 0.3333, 0.1641], ["Ga", 0.6667, 0.6667, 0.1641], ["Ga", 0.8333, 1.0, 0.1641], ["Ga", 0.6667, 0.1667, 0.1641], ["Ga", 0.8333, 0.5, 0.1641], ["Ga", 0.0, 0.8333, 0.1641], ["Ga", 1.0, 0.3333, 0.1641], ["N", 0.0, 0.5, 0.1776], ["N", 0.1667, 0.8333, 0.1776], ["N", 0.0, 0.0, 0.1776], ["N", 0.1667, 0.3333, 0.1776], ["N", 0.3333, 0.6667, 0.1776], ["N", 0.3333, 0.1667, 0.1776], ["N", 0.5, 0.5, 0.1776], ["N", 0.6667, 0.8333, 0.1776], ["N", 0.5, 0.0, 0.1776], ["N", 0.6667, 0.3333, 0.1776], ["N", 0.8333, 0.6667, 0.1776], ["N", 0.8333, 0.1667, 0.1776], ["Ga", 0.0, 0.5, 0.2188], ["Ga", 0.1667, 0.8333, 0.2188], ["Ga", 0.0, 0.0, 0.2188], ["Ga", 0.1667, 0.3333, 0.2188], ["Ga", 0.3333, 0.6667, 0.2188], ["Ga", 0.3333, 0.1667, 0.2188], ["Ga", 0.5, 0.5, 0.2188], ["Ga", 0.6667, 0.8333, 0.2188], ["Ga", 0.5, 0.0, 0.2188], ["Ga", 0.6667, 0.3333, 0.2188], ["Ga", 0.8333, 0.6667, 0.2188], ["Ga", 0.8333, 0.1667, 0.2188], ["N", 0.1667, 0.6667, 0.2323], ["N", 0.3333, 1.0, 0.2323], ["N", 0.1667, 0.1667, 0.2323], ["N", 0.3333, 0.5, 0.2323], ["N", 0.5, 0.8333, 0.2323], ["N", 0.5, 0.3333, 0.2323], ["N", 0.6667, 0.6667, 0.2323], ["N", 0.8333, 1.0, 0.2323], ["N", 0.6667, 0.1667, 0.2323], ["N", 0.8333, 0.5, 0.2323], ["N", 0.0, 0.8333, 0.2323], ["N", 1.0, 0.3333, 0.2323], ["H", 0.3333, 1.0, 0.2538], ["H", 0.1667, 0.1667, 0.2538], ["H", 0.3333, 0.5, 0.2538], ["H", 0.5, 0.8333, 0.2538], ["H", 0.6667, 0.6667, 0.2538], ["H", 0.6667, 0.1667, 0.2538], ["H", 0.8333, 0.5, 0.2538], ["H", 0.0, 0.8333, 0.2538], ["H", 1.0, 0.3333, 0.2538], ["O", 0.9851, 0.3812, 0.7702], ["Ta", 0.2777, 0.4575, 0.8791], ["O", 0.3324, 0.6838, 0.9643], ["O", 0.2238, 0.7098, 0.6662], ["Zr", 0.6859, 0.7013, 0.9346], ["O", 0.3313, 0.8327, 0.9171], ["O", 0.497, 0.6871, 0.9176], ["Ta", 0.8359, 0.0772, 0.9185], ["O", 0.6849, 0.823, 0.6314], ["O", 0.402, 0.7229, 0.6318], ["O", 0.452, 0.7321, 0.693], ["O", 0.2801, 0.4793, 0.7292], ["Ta", 0.3182, 0.9628, 0.8953], ["O", 0.9989, 0.4755, 0.9581], ["O", 0.1456, 0.8476, 0.9631], ["O", 0.6537, 0.6672, 0.6732], ["O", 0.9379, 0.807, 0.7318], ["Ta", 0.1018, 0.7966, 0.7317], ["O", 0.833, 0.5605, 0.7921], ["O", 0.3333, 0.4845, 0.6761], ["O", 0.4995, 0.0748, 0.7273], ["O", 0.5141, 0.8618, 0.8253], ["Ta", 0.7053, 0.3527, 0.6669], ["Zr", 0.617, 0.9813, 0.8603], ["O", 0.8372, 0.6551, 0.8561], ["O", 0.3951, 0.2894, 0.7378], ["O", 0.0562, 0.1949, 0.6685], ["Ta", 0.8032, 0.8715, 0.7324], ["O", 0.8587, 0.1793, 0.6266], ["O", 0.0731, 0.2186, 0.7293], ["O", 0.0073, 0.8455, 0.6727], ["Ta", 0.3623, 0.686, 0.819], ["O", 0.6672, 0.6724, 0.8205], ["O", 0.5335, 0.436, 0.783], ["O", 0.2624, 0.1995, 0.6897], ["Zr", 0.0162, 0.6703, 0.6595], ["O", 0.6283, 0.9916, 0.9131], ["O", 0.7983, 0.2693, 0.9162], ["O", 0.16, 0.815, 0.8714], ["O", 0.0799, 0.7054, 0.7647], ["Ta", 0.9791, 0.6735, 0.88], ["O", 0.9514, 0.1624, 0.8129], ["O", 0.6694, 0.5955, 0.8999], ["O", 0.2012, 0.2872, 0.7831], ["O", 0.8465, 0.1047, 0.878], ["O", 0.8376, 0.9086, 0.9213], ["Ta", 0.6917, 0.602, 0.7873], ["Ta", 0.0032, 0.411, 0.9227], ["O", 0.5454, 0.2746, 0.6896], ["Ta", 0.9888, 0.3141, 0.6501], ["O", 0.6472, 0.2993, 0.9625], ["Ta", 0.3494, 0.3526, 0.9449], ["Zr", 0.0047, 0.5378, 0.7927], ["O", 0.2808, 0.1531, 0.6275], ["O", 0.212, 0.3659, 0.9633], ["O", 0.831, 0.7175, 0.9623], ["O", 0.306, 0.6124, 0.8553], ["Zr", 0.0416, 0.9065, 0.94], ["O", 0.9836, 0.4931, 0.6335], ["Ta", 0.387, 0.1546, 0.7138], ["Ta", 0.3611, 0.9001, 0.6523], ["O", 0.1455, 0.3808, 0.6264], ["Zr", 0.1537, 0.0548, 0.6569], ["O", 0.1749, 0.8456, 0.6304], ["Ta", 0.6497, 0.6473, 0.8626], ["Ta", 0.9246, 0.2457, 0.8431], ["O", 0.117, 0.3221, 0.8625], ["Ta", 0.4641, 0.8052, 0.9396], ["O", 0.7865, 0.1235, 0.9579], ["O", 0.188, 0.0114, 0.9097], ["O", 0.0184, 0.0378, 0.964], ["O", 0.4746, 0.1297, 0.915], ["O", 0.4728, 0.0154, 0.6243], ["O", 0.5214, 0.9701, 0.6768], ["O", 0.3949, 0.5871, 0.7911], ["O", 0.4607, 0.5054, 0.8609], ["O", 0.0833, 0.4199, 0.6879], ["O", 0.6582, 0.3399, 0.6294], ["Ta", 0.1804, 0.315, 0.6989], ["O", 0.1989, 0.6768, 0.8083], ["O", 0.6431, 0.9058, 0.7335], ["O", 0.5073, 0.9929, 0.9617], ["O", 0.329, 0.3534, 0.9061], ["O", 0.4491, 0.0004, 0.8663], ["O", 0.0138, 0.2422, 0.9225], ["O", 0.6551, 0.8133, 0.868], ["O", 0.0645, 0.6574, 0.7047], ["Zr", 0.2445, 0.6151, 0.7021], ["O", 0.3403, 0.1989, 0.9619], ["O", 0.3118, 0.7911, 0.7284], ["O", 0.1949, 0.5055, 0.9092], ["O", 0.9714, 0.9789, 0.6314], ["O", 0.3052, 0.0052, 0.6758], ["O", 0.9685, 0.5061, 0.892], ["O", 0.6901, 0.7026, 0.7552], ["O", 0.9457, 0.7358, 0.9121], ["O", 0.814, 0.2732, 0.6732], ["O", 0.7271, 0.157, 0.8395], ["Ta", 0.4819, 0.6313, 0.6558], ["O", 0.8299, 0.9141, 0.6929], ["Zr", 0.0089, 0.2133, 0.7705], ["Zr", 0.3601, 0.4246, 0.7632], ["Ta", 0.8217, 0.8176, 0.6564], ["O", 0.8575, 0.6905, 0.6319], ["O", 0.8253, 0.5347, 0.677], ["O", 0.6251, 0.8165, 0.9623], ["O", 0.9652, 0.4215, 0.83], ["Ta", 0.4996, 0.9108, 0.7148], ["O", 0.516, 0.5067, 0.9603], ["Ta", 0.6251, 0.1615, 0.9378], ["O", 0.4876, 0.5181, 0.6282], ["O", 0.2273, 0.9926, 0.7309], ["O", 0.8907, 0.007, 0.759]]}, "structure_after_r2scan": {"lattice_angstrom": [[9.567, 5.524, 0.0], [-9.567, 5.524, 0.0], [0.0, 0.0, 47.475]], "sites_fractional": [["Ga", 0.9983, 0.4962, 0.5934], ["Ga", 0.1702, 0.8365, 0.5921], ["Ga", 0.9971, 0.9992, 0.5917], ["Ga", 0.1653, 0.3384, 0.5901], ["Ga", 0.3408, 0.6688, 0.5926], ["Ga", 0.3304, 0.1663, 0.5901], ["Ga", 0.5004, 0.4988, 0.5889], ["Ga", 0.6689, 0.8332, 0.5914], ["Ga", 0.4983, 0.9998, 0.5883], ["Ga", 0.6656, 0.3319, 0.591], ["Ga", 0.8345, 0.6672, 0.592], ["Ga", 0.8343, 0.1652, 0.5887], ["N", 0.1693, 0.6659, 0.5802], ["N", 0.3312, 0.0003, 0.5763], ["N", 0.1618, 0.1683, 0.5778], ["N", 0.3348, 0.5028, 0.5771], ["N", 0.5038, 0.8336, 0.5772], ["N", 0.4992, 0.3314, 0.5772], ["N", 0.6694, 0.6667, 0.5775], ["N", 0.8328, 0.9972, 0.5769], ["N", 0.6668, 0.1665, 0.5772], ["N", 0.8339, 0.5005, 0.5786], ["N", 0.0021, 0.8338, 0.5782], ["N", 0.9977, 0.3358, 0.5762], ["Ga", 0.167, 0.6662, 0.5377], ["Ga", 0.3322, 0.9997, 0.5359], ["Ga", 0.1653, 0.1668, 0.5366], ["Ga", 0.3332, 0.5008, 0.5362], ["Ga", 0.5006, 0.8326, 0.5363], ["Ga", 0.4999, 0.3328, 0.5362], ["Ga", 0.6679, 0.6673, 0.5365], ["Ga", 0.8334, 0.9991, 0.5362], ["Ga", 0.6669, 0.167, 0.5361], ["Ga", 0.834, 0.5005, 0.5371], ["Ga", 0.0004, 0.8334, 0.5369], ["Ga", 1.0, 0.3345, 0.536], ["N", 0.0, 0.5, 0.5228], ["N", 0.1667, 0.8333, 0.5228], ["N", 0.0, 0.0, 0.5228], ["N", 0.1667, 0.3333, 0.5228], ["N", 0.3333, 0.6667, 0.5228], ["N", 0.3333, 0.1667, 0.5228], ["N", 0.5, 0.5, 0.5228], ["N", 0.6667, 0.8333, 0.5228], ["N", 0.5, 0.0, 0.5228], ["N", 0.6667, 0.3333, 0.5228], ["N", 0.8333, 0.6667, 0.5228], ["N", 0.8333, 0.1667, 0.5228], ["Ga", 0.0, 0.5, 0.4816], ["Ga", 0.1667, 0.8333, 0.4816], ["Ga", 0.0, 0.0, 0.4816], ["Ga", 0.1667, 0.3333, 0.4816], ["Ga", 0.3333, 0.6667, 0.4816], ["Ga", 0.3333, 0.1667, 0.4816], ["Ga", 0.5, 0.5, 0.4816], ["Ga", 0.6667, 0.8333, 0.4816], ["Ga", 0.5, 0.0, 0.4816], ["Ga", 0.6667, 0.3333, 0.4816], ["Ga", 0.8333, 0.6667, 0.4816], ["Ga", 0.8333, 0.1667, 0.4816], ["N", 0.1667, 0.6667, 0.4681], ["N", 0.3333, 1.0, 0.4681], ["N", 0.1667, 0.1667, 0.4681], ["N", 0.3333, 0.5, 0.4681], ["N", 0.5, 0.8333, 0.4681], ["N", 0.5, 0.3333, 0.4681], ["N", 0.6667, 0.6667, 0.4681], ["N", 0.8333, 1.0, 0.4681], ["N", 0.6667, 0.1667, 0.4681], ["N", 0.8333, 0.5, 0.4681], ["N", 0.0, 0.8333, 0.4681], ["N", 1.0, 0.3333, 0.4681], ["Ga", 0.1667, 0.6667, 0.4269], ["Ga", 0.3333, 1.0, 0.4269], ["Ga", 0.1667, 0.1667, 0.4269], ["Ga", 0.3333, 0.5, 0.4269], ["Ga", 0.5, 0.8333, 0.4269], ["Ga", 0.5, 0.3333, 0.4269], ["Ga", 0.6667, 0.6667, 0.4269], ["Ga", 0.8333, 1.0, 0.4269], ["Ga", 0.6667, 0.1667, 0.4269], ["Ga", 0.8333, 0.5, 0.4269], ["Ga", 0.0, 0.8333, 0.4269], ["Ga", 1.0, 0.3333, 0.4269], ["N", 0.0, 0.5, 0.4134], ["N", 0.1667, 0.8333, 0.4134], ["N", 0.0, 0.0, 0.4134], ["N", 0.1667, 0.3333, 0.4134], ["N", 0.3333, 0.6667, 0.4134], ["N", 0.3333, 0.1667, 0.4134], ["N", 0.5, 0.5, 0.4134], ["N", 0.6667, 0.8333, 0.4134], ["N", 0.5, 0.0, 0.4134], ["N", 0.6667, 0.3333, 0.4134], ["N", 0.8333, 0.6667, 0.4134], ["N", 0.8333, 0.1667, 0.4134], ["Ga", 0.0, 0.5, 0.3722], ["Ga", 0.1667, 0.8333, 0.3722], ["Ga", 0.0, 0.0, 0.3722], ["Ga", 0.1667, 0.3333, 0.3722], ["Ga", 0.3333, 0.6667, 0.3722], ["Ga", 0.3333, 0.1667, 0.3722], ["Ga", 0.5, 0.5, 0.3722], ["Ga", 0.6667, 0.8333, 0.3722], ["Ga", 0.5, 0.0, 0.3722], ["Ga", 0.6667, 0.3333, 0.3722], ["Ga", 0.8333, 0.6667, 0.3722], ["Ga", 0.8333, 0.1667, 0.3722], ["N", 0.1667, 0.6667, 0.3587], ["N", 0.3333, 1.0, 0.3587], ["N", 0.1667, 0.1667, 0.3587], ["N", 0.3333, 0.5, 0.3587], ["N", 0.5, 0.8333, 0.3587], ["N", 0.5, 0.3333, 0.3587], ["N", 0.6667, 0.6667, 0.3587], ["N", 0.8333, 1.0, 0.3587], ["N", 0.6667, 0.1667, 0.3587], ["N", 0.8333, 0.5, 0.3587], ["N", 0.0, 0.8333, 0.3587], ["N", 1.0, 0.3333, 0.3587], ["H", 0.3333, 1.0, 0.3372], ["H", 0.1667, 0.1667, 0.3372], ["H", 0.3333, 0.5, 0.3372], ["H", 0.5, 0.8333, 0.3372], ["H", 0.6667, 0.6667, 0.3372], ["H", 0.6667, 0.1667, 0.3372], ["H", 0.8333, 0.5, 0.3372], ["H", 0.0, 0.8333, 0.3372], ["H", 1.0, 0.3333, 0.3372], ["Ga", 0.0004, 0.4972, 0.9974], ["Ga", 0.165, 0.8327, 0.0003], ["Ga", 0.0017, 0.0034, 0.0009], ["Ga", 0.1689, 0.3335, 0.0012], ["Ga", 0.3316, 0.6661, 0.0023], ["Ga", 0.3331, 0.1661, 0.0011], ["Ga", 0.5046, 0.5034, 0.0013], ["Ga", 0.6639, 0.8329, 0.0006], ["Ga", 0.5002, 0.9986, 0.001], ["Ga", 0.6664, 0.3319, 0.0003], ["Ga", 0.8368, 0.6738, 0.9995], ["Ga", 0.8286, 0.1584, 0.9969], ["N", 0.1618, 0.6629, 0.0132], ["N", 0.3343, 0.0003, 0.0134], ["N", 0.1693, 0.169, 0.0146], ["N", 0.3364, 0.5013, 0.0142], ["N", 0.4989, 0.8334, 0.0148], ["N", 0.5018, 0.3347, 0.0137], ["N", 0.6679, 0.6682, 0.0139], ["N", 0.8312, 0.9985, 0.0132], ["N", 0.6686, 0.1658, 0.0134], ["N", 0.8354, 0.5021, 0.0113], ["N", 0.0007, 0.836, 0.0146], ["N", 0.9968, 0.3285, 0.0115], ["Ga", 0.1651, 0.6659, 0.0545], ["Ga", 0.3334, 0.9999, 0.0547], ["Ga", 0.167, 0.1668, 0.0552], ["Ga", 0.334, 0.5001, 0.0551], ["Ga", 0.5003, 0.8337, 0.0553], ["Ga", 0.5003, 0.3335, 0.0548], ["Ga", 0.6672, 0.6672, 0.0548], ["Ga", 0.833, 0.0003, 0.0543], ["Ga", 0.6675, 0.1664, 0.0544], ["Ga", 0.8342, 0.5009, 0.0537], ["Ga", 0.9999, 0.8338, 0.0549], ["Ga", 0.9987, 0.3322, 0.0537], ["N", 0.0, 0.5, 0.0682], ["N", 0.1667, 0.8333, 0.0682], ["N", 0.0, 0.0, 0.0682], ["N", 0.1667, 0.3333, 0.0682], ["N", 0.3333, 0.6667, 0.0682], ["N", 0.3333, 0.1667, 0.0682], ["N", 0.5, 0.5, 0.0682], ["N", 0.6667, 0.8333, 0.0682], ["N", 0.5, 0.0, 0.0682], ["N", 0.6667, 0.3333, 0.0682], ["N", 0.8333, 0.6667, 0.0682], ["N", 0.8333, 0.1667, 0.0682], ["Ga", 0.0, 0.5, 0.1094], ["Ga", 0.1667, 0.8333, 0.1094], ["Ga", 0.0, 0.0, 0.1094], ["Ga", 0.1667, 0.3333, 0.1094], ["Ga", 0.3333, 0.6667, 0.1094], ["Ga", 0.3333, 0.1667, 0.1094], ["Ga", 0.5, 0.5, 0.1094], ["Ga", 0.6667, 0.8333, 0.1094], ["Ga", 0.5, 0.0, 0.1094], ["Ga", 0.6667, 0.3333, 0.1094], ["Ga", 0.8333, 0.6667, 0.1094], ["Ga", 0.8333, 0.1667, 0.1094], ["N", 0.1667, 0.6667, 0.1229], ["N", 0.3333, 1.0, 0.1229], ["N", 0.1667, 0.1667, 0.1229], ["N", 0.3333, 0.5, 0.1229], ["N", 0.5, 0.8333, 0.1229], ["N", 0.5, 0.3333, 0.1229], ["N", 0.6667, 0.6667, 0.1229], ["N", 0.8333, 1.0, 0.1229], ["N", 0.6667, 0.1667, 0.1229], ["N", 0.8333, 0.5, 0.1229], ["N", 0.0, 0.8333, 0.1229], ["N", 1.0, 0.3333, 0.1229], ["Ga", 0.1667, 0.6667, 0.1641], ["Ga", 0.3333, 1.0, 0.1641], ["Ga", 0.1667, 0.1667, 0.1641], ["Ga", 0.3333, 0.5, 0.1641], ["Ga", 0.5, 0.8333, 0.1641], ["Ga", 0.5, 0.3333, 0.1641], ["Ga", 0.6667, 0.6667, 0.1641], ["Ga", 0.8333, 1.0, 0.1641], ["Ga", 0.6667, 0.1667, 0.1641], ["Ga", 0.8333, 0.5, 0.1641], ["Ga", 0.0, 0.8333, 0.1641], ["Ga", 1.0, 0.3333, 0.1641], ["N", 0.0, 0.5, 0.1776], ["N", 0.1667, 0.8333, 0.1776], ["N", 0.0, 0.0, 0.1776], ["N", 0.1667, 0.3333, 0.1776], ["N", 0.3333, 0.6667, 0.1776], ["N", 0.3333, 0.1667, 0.1776], ["N", 0.5, 0.5, 0.1776], ["N", 0.6667, 0.8333, 0.1776], ["N", 0.5, 0.0, 0.1776], ["N", 0.6667, 0.3333, 0.1776], ["N", 0.8333, 0.6667, 0.1776], ["N", 0.8333, 0.1667, 0.1776], ["Ga", 0.0, 0.5, 0.2188], ["Ga", 0.1667, 0.8333, 0.2188], ["Ga", 0.0, 0.0, 0.2188], ["Ga", 0.1667, 0.3333, 0.2188], ["Ga", 0.3333, 0.6667, 0.2188], ["Ga", 0.3333, 0.1667, 0.2188], ["Ga", 0.5, 0.5, 0.2188], ["Ga", 0.6667, 0.8333, 0.2188], ["Ga", 0.5, 0.0, 0.2188], ["Ga", 0.6667, 0.3333, 0.2188], ["Ga", 0.8333, 0.6667, 0.2188], ["Ga", 0.8333, 0.1667, 0.2188], ["N", 0.1667, 0.6667, 0.2323], ["N", 0.3333, 1.0, 0.2323], ["N", 0.1667, 0.1667, 0.2323], ["N", 0.3333, 0.5, 0.2323], ["N", 0.5, 0.8333, 0.2323], ["N", 0.5, 0.3333, 0.2323], ["N", 0.6667, 0.6667, 0.2323], ["N", 0.8333, 1.0, 0.2323], ["N", 0.6667, 0.1667, 0.2323], ["N", 0.8333, 0.5, 0.2323], ["N", 0.0, 0.8333, 0.2323], ["N", 1.0, 0.3333, 0.2323], ["H", 0.3333, 1.0, 0.2538], ["H", 0.1667, 0.1667, 0.2538], ["H", 0.3333, 0.5, 0.2538], ["H", 0.5, 0.8333, 0.2538], ["H", 0.6667, 0.6667, 0.2538], ["H", 0.6667, 0.1667, 0.2538], ["H", 0.8333, 0.5, 0.2538], ["H", 0.0, 0.8333, 0.2538], ["H", 1.0, 0.3333, 0.2538], ["O", 0.9879, 0.373, 0.7693], ["Ta", 0.2765, 0.4414, 0.8788], ["O", 0.3355, 0.6797, 0.964], ["O", 0.1979, 0.6781, 0.6646], ["Zr", 0.6862, 0.6926, 0.9343], ["O", 0.3348, 0.8277, 0.9165], ["O", 0.5, 0.6831, 0.9171], ["Ta", 0.8378, 0.0686, 0.9189], ["O", 0.6899, 0.8221, 0.6303], ["O", 0.3952, 0.7029, 0.6316], ["O", 0.4212, 0.729, 0.6862], ["O", 0.2782, 0.4806, 0.7286], ["Ta", 0.3212, 0.9577, 0.8948], ["O", 0.002, 0.4717, 0.958], ["O", 0.1475, 0.841, 0.9628], ["O", 0.6494, 0.6639, 0.6735], ["O", 0.9418, 0.8066, 0.7314], ["Ta", 0.1007, 0.7871, 0.7329], ["O", 0.8193, 0.5265, 0.7916], ["O", 0.3493, 0.4581, 0.6773], ["O", 0.4957, 0.0639, 0.7288], ["O", 0.5086, 0.849, 0.8254], ["Ta", 0.6987, 0.3292, 0.6667], ["Zr", 0.6163, 0.9686, 0.8598], ["O", 0.8403, 0.6468, 0.8557], ["O", 0.3619, 0.2851, 0.7291], ["O", 0.0593, 0.1866, 0.6689], ["Ta", 0.7978, 0.858, 0.7314], ["O", 0.8642, 0.1674, 0.6264], ["O", 0.0757, 0.2119, 0.7291], ["O", 0.9947, 0.8247, 0.6729], ["Ta", 0.3586, 0.6725, 0.8185], ["O", 0.6548, 0.6366, 0.8199], ["O", 0.5246, 0.4127, 0.7775], ["O", 0.2416, 0.1521, 0.6873], ["Zr", 0.999, 0.6488, 0.6594], ["O", 0.6304, 0.9845, 0.9136], ["O", 0.8008, 0.264, 0.9159], ["O", 0.1641, 0.81, 0.8708], ["O", 0.0678, 0.6927, 0.7657], ["Ta", 0.9839, 0.6671, 0.8793], ["O", 0.9539, 0.1483, 0.8124], ["O", 0.6718, 0.5863, 0.9], ["O", 0.1992, 0.2744, 0.7817], ["O", 0.8464, 0.0931, 0.8782], ["O", 0.8383, 0.8991, 0.9207], ["Ta", 0.6832, 0.5745, 0.7859], ["Ta", 0.0057, 0.405, 0.9227], ["O", 0.5375, 0.2512, 0.6895], ["Ta", 0.9923, 0.2988, 0.6509], ["O", 0.6491, 0.2956, 0.9621], ["Ta", 0.3512, 0.3456, 0.945], ["Zr", 0.9999, 0.5219, 0.7929], ["O", 0.2925, 0.1421, 0.6273], ["O", 0.2136, 0.3603, 0.963], ["O", 0.8336, 0.7109, 0.9618], ["O", 0.3022, 0.5933, 0.8544], ["Zr", 0.043, 0.8983, 0.9396], ["O", 0.9729, 0.4802, 0.6331], ["Ta", 0.3741, 0.1329, 0.7122], ["Ta", 0.3716, 0.861, 0.6553], ["O", 0.1492, 0.3801, 0.6268], ["Zr", 0.1633, 0.0139, 0.6537], ["O", 0.1747, 0.8408, 0.6319], ["Ta", 0.6503, 0.6328, 0.8621], ["Ta", 0.9254, 0.2295, 0.8427], ["O", 0.1175, 0.3034, 0.862], ["Ta", 0.4672, 0.801, 0.9394], ["O", 0.7877, 0.1192, 0.9581], ["O", 0.1907, 0.0051, 0.9096], ["O", 0.0173, 0.0298, 0.9632], ["O", 0.4784, 0.1246, 0.9146], ["O", 0.4632, 0.9762, 0.6258], ["O", 0.5395, 0.9751, 0.6779], ["O", 0.3918, 0.5748, 0.7905], ["O", 0.4607, 0.4907, 0.8616], ["O", 0.0914, 0.405, 0.6879], ["O", 0.6512, 0.3164, 0.6293], ["Ta", 0.1926, 0.2968, 0.699], ["O", 0.1955, 0.664, 0.808], ["O", 0.6219, 0.8692, 0.7319], ["O", 0.5091, 0.9885, 0.9616], ["O", 0.329, 0.3405, 0.9062], ["O", 0.4532, 0.9954, 0.8661], ["O", 0.0143, 0.235, 0.9223], ["O", 0.6567, 0.7997, 0.8662], ["O", 0.0525, 0.6423, 0.7059], ["Zr", 0.2222, 0.5991, 0.7027], ["O", 0.3414, 0.1922, 0.962], ["O", 0.3024, 0.7804, 0.7284], ["O", 0.1973, 0.4947, 0.9086], ["O", 0.9784, 0.968, 0.6311], ["O", 0.3044, 0.9668, 0.6794], ["O", 0.9743, 0.5006, 0.8919], ["O", 0.6957, 0.6887, 0.7554], ["O", 0.95, 0.7306, 0.9112], ["O", 0.8193, 0.2637, 0.6734], ["O", 0.7275, 0.1401, 0.8383], ["Ta", 0.4767, 0.6092, 0.6558], ["O", 0.827, 0.907, 0.6925], ["Zr", 0.0066, 0.2021, 0.7694], ["Zr", 0.3533, 0.4158, 0.7612], ["Ta", 0.8211, 0.8147, 0.6557], ["O", 0.8494, 0.6796, 0.6316], ["O", 0.8086, 0.5128, 0.6768], ["O", 0.6281, 0.8119, 0.9621], ["O", 0.9651, 0.4057, 0.8302], ["Ta", 0.492, 0.9032, 0.7151], ["O", 0.5177, 0.5022, 0.9602], ["Ta", 0.628, 0.1571, 0.9376], ["O", 0.4927, 0.5091, 0.6271], ["O", 0.2284, 0.9838, 0.7344], ["O", 0.876, 0.999, 0.757]]}, "definitions": "The barrier for holes is the channel's valence edge less the insulator's, and that for electrons is the insulator's conduction edge less the channel's. By our own rule, the glass's valence edge passes over one filled level for every 20 anions, which in oxides usually puts it 0.2 to 0.7 eV under the highest, and with nitrogen can put it further. Its conduction edge passes over up to as many empty levels that are spread over fewer than ten atoms.", "run_times": ["r²SCAN and HSE06 on the channel's crystal (4 atoms): 11 s on 16 vCPUs (Intel Xeon).", "melt, quench and vibrations of the glass with PET-MAD, 6 runs (97 atoms): 1,960 to 2,048 s each on 4 vCPUs (AMD EPYC).", "r²SCAN relaxation of the glass in the DFT code, 6 runs (97 atoms): 258 to 1,275 s each on 16 vCPUs (AMD EPYC, Intel Xeon).", "levels of the glass in the DFT code, once with HSE06 and twice with dielectric-dependent PBE0, 6 runs (97 atoms): 197 to 772 s each on 16 vCPUs (AMD EPYC, Intel Xeon).", "melt and quench of the insulator on the channel with PET-MAD, 10 runs (281 atoms): 1,054 to 2,757 s each on 16 vCPUs (AMD EPYC, Intel Xeon).", "r²SCAN relaxation of the stack in the DFT code, 10 runs (371 atoms): 693 to 1,557 s each on 16 vCPUs (Intel Xeon)."]}